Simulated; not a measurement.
{"formula": "Rb2NaInAs2", "space_group": "Ibam", "property": "Bader charges", "method": {"name": "r²SCAN+rVV10, with Bader's analysis of the density", "program": "our DFT code", "known_error": "In our tests on over 100 crystals, our DFT code's and VASP's mean charges of an element differed by 0.01 e in the median, and by about 0.3 e at most, in perchlorates, where our DFT code's match a calculation with all the electrons."}, "notes": ["A Bader charge is not an oxidation state: in a salt it's usually smaller, and in an alloy it also counts how the atoms share the space.", "Our own script averages the atoms' charges, and gives any maximum of the density on a bond between two like atoms of a non-metal or metalloid to those atoms."], "caution": "The crystal's structure or ground state is in some doubt; see the notes after the results.", "values": {"mean_charges_e": {"Rb": 0.73, "Na": 0.79, "In": 0.64, "As": -1.45}, "mean_basin_volumes_Å3": {"Rb": 31.2, "Na": 10.1, "In": 22.3, "As": 44.4}}, "structure": {"cell": {"a": 6.847, "b": 15.726, "c": 6.816}, "sites": [["Rb", "8j", 0.2345, 0.1748, 0], ["Na", "4a", 0, 0, 0.25], ["In", "4b", 0.5, 0, 0.25], ["As", "8j", 0.2178, 0.4034, 0]], "relaxed_in": "r²SCAN+rVV10", "starting_structure": "a calculated one, made by putting other elements into a structure from the Materials Project or the Crystallography Open Database and relaxing it with the learned potential PET-OMat"}, "ground_state": {"method": "r²SCAN+rVV10", "program": "our DFT code", "energy_above_hull_meV_per_atom": 0, "magnetic_order": "none"}, "notes_on_the_results": {"notes": ["The remaining notes are on the crystal's structure and ground state.", "At its size, the gap in r²SCAN+rVV10 is typically 20 to 40% too narrow, by our tests, and can be under half the real one."]}, "run_times": {"this_property": ["Our DFT code, r²SCAN+rVV10 single point with Bader charges (12 atoms, 120 k-points): 55 s on 4 vCPUs (Intel Xeon)."]}}